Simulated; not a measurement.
{"formula": "NaTl3Ga2I6", "space_group": "C2/m", "property": "Bader charges", "method": {"name": "r²SCAN+rVV10, with Bader's analysis of the density", "program": "our DFT code", "known_error": "In our tests on over 100 crystals, our DFT code's and VASP's mean charges of an element differed by 0.01 e in the median, and by about 0.3 e at most, in perchlorates, where our DFT code's match a calculation with all the electrons."}, "notes": ["A Bader charge is not an oxidation state: in a salt it's usually smaller, and in an alloy it also counts how the atoms share the space.", "Our own script averages the atoms' charges, and gives any maximum of the density on a bond between two like atoms of a non-metal or metalloid to those atoms.", "The values leave out spin–orbit coupling.", "The remaining notes are on the crystal's structure and ground state.", "Without spin–orbit coupling, the gap in r²SCAN+rVV10 of a halide of Tl or Pb is typically about 10% too narrow.", "With spin–orbit coupling a gap in r²SCAN+rVV10 is usually too narrow, so it needn't be nearer the real one than the gap without."], "values": {"mean_charges_e": {"Na": 0.87, "Tl": 0.58, "Ga": 0.56, "I": -0.62}, "mean_basin_volumes_Å3": {"Na": 10.4, "Tl": 33.4, "Ga": 24.8, "I": 49.0}}, "structure": {"cell": {"a": 8.158, "b": 14.112, "c": 8.34, "beta": 109.01}, "sites": [["Na", "2a", 0, 0, 0], ["Tl", "2d", 0, 0.5, 0.5], ["Tl", "4h", 0, 0.1686, 0.5], ["Ga", "4g", 0, 0.3336, 0], ["I", "4i", 0.2507, 0, 0.7691], ["I", "8j", 0.2387, 0.1639, 0.2256]], "relaxed_in": "r²SCAN+rVV10", "starting_structure": "a calculated one from the Alexandria database"}, "ground_state": {"method": "r²SCAN+rVV10", "program": "our DFT code", "energy_above_hull_meV_per_atom": 74, "magnetic_order": "none"}, "run_times": {"this_property": ["Our DFT code, r²SCAN+rVV10 single point with Bader charges (12 atoms, 100 k-points): 11 s on 16 vCPUs (AMD EPYC)."]}}